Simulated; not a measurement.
{"material": "Pm-3m RuAl(110) on Im-3m W(110)", "family": "joints between two conductors", "design": {"substrate": "W", "film": "RuAl", "fit": 1}, "method": "One abrupt interface between two stoichiometric slabs in vacuum, at 0 K, with the film strained to the substrate. Indices are on the axes of each space group's standard setting. Each crystal was relaxed beforehand in r²SCAN+rVV10 in VASP. The learned potential PET-MAD ranked its faces and endings, and with D3 chose the arrangement, and but for magnetic metals and some other magnets set the film's thinning and inner displacements and each slab's far face, which DFT holds as they are. r²SCAN+rVV10 in our DFT code (PAW, 480 eV, dipole correction) relaxed up to 6 Å on each side of the interface, and the same atoms of each slab alone, for up to three pairs of endings. The values are those of the pair with the highest work of separation less the cost of its two cuts, which is the potential's less what the bare slabs gain in DFT.", "check_against_measurements": {"summary": "The works were compared with published values for 30 pairs. The 6 pairs of solid elements, whose values rest on estimated surface energies, were 0.27 J/m² off (root mean square), but the 24 of a metal on a carbide, nitride or boride, mostly measured as liquid drops and then raised by 28% (the median by which the solid metals' calculated surface energies exceed their liquids' measured surface tensions), were 1.3 J/m² too high on average, and their differences hardly beat predicting none (1.15 against 1.26 J/m²). The work functions of 41 faces, nearly all of elements, were 0.31 eV off, and 0.11 eV too low on average. Works between other compounds, and the distance, are unchecked. About a fifth of the library was added after this comparison: most of its magnets, ordered alloys and semimetals, every crystal of over 24 atoms, and those with Pr, Nd or a noble gas.", "properties": {"work of separation": {"bar": "missed, with an error in a change of 1.18 J/m², against a bar of 0.45 and 1.44 for predicting no change", "least_change_taken_as_resolved": "1.45 J/m²"}, "contact potential": {"bar": "missed, with an error in a change of 0.41 eV, against a bar of 0.30 and 0.82 for predicting no change", "least_change_taken_as_resolved": "0.45 eV"}}}, "warnings": ["Nothing tests how far the two crystals would react in time, or whether this interface could be grown. Other faces, endings or oxygen contents can give very different values."], "substrate": {"formula": "W", "space_group": "Im-3m", "lattice_lengths_A": [3.159, 3.159, 3.159], "face": "(110)", "cells_in_the_ending": 1, "outer_planes_before_relaxing": "W, W at 2.2 Å", "bare_work_function_eV": 4.97}, "film": {"formula": "RuAl", "space_group": "Pm-3m", "lattice_lengths_A": [2.979, 2.979, 2.979], "face": "(110)", "cells_in_the_ending": 1, "outer_planes_before_relaxing": "RuAl, RuAl at 2.1 Å", "on_the_relaxed_bare_face": "each element's outermost atom lies at a depth of 0.0 Å for Ru and 0.0 Å for Al", "note": "The lattice lengths are the unstrained crystal's, and the bare levels the strained film's.", "bare_work_function_eV": 4.8}, "fit": "6 cells of RuAl(110) on 11 of W(110), with [1-11] along [1-13], in 77.6 Å² and 138 atoms; the film is strained by +1.5% and +1.5% in the plane and −0.9% along its normal", "values": {"work_of_separation_J_per_m2": 5.39, "shortest_distance_across_A": 2.44, "contact_potential_eV": -0.17}, "standard_errors": {}, "definitions": {"work_of_separation_J_per_m2": "The energy to part the interface into two relaxed slabs, with the film still strained.", "shortest_distance_across_A": "The shortest distance between an atom of the substrate and one of the film.", "contact_potential_eV": "The film's work function less the substrate's, on the bare faces that join."}, "search": ["the learned potential PET-MAD, with D3's dispersion, relaxed 32 placings, and has a work of separation of 5.56 J/m² for this one", "RuAl ends, before relaxing and in one cell of its face, in RuAl, RuAl at 2.1 Å"], "other_endings": [], "bonding": "shortest distance across 2.44 Å (Ru–W, the film's atom first); contacts within 1.17 times their covalent radii and 0.7 Å of both atoms' shortest: Ru–W 23.2 per nm² at 2.44–3.16 Å, Al–W 19.3 per nm² at 2.62–3.12 Å", "structure": {"cell_A": [[0.912, 5.158, 0.0], [-14.59, 2.579, 0.0], [0.0, 0.0, 38.4]], "symbols": "W W W W W W W W W W W W W W W W W W W W W W W W W W W W W W W W W W W W W W W W W W W W W W W W W W W W W W W W W W W W W W W W W W Ru Al Ru Al Ru Al Ru Al Ru Al Ru Al Ru Al Ru Al Ru Al Ru Al Ru Al Ru Al Ru Al Ru Al Ru Al Ru Al Ru Al Ru Al Ru Al Ru Al Ru Al Ru Al Ru Al Ru Al Ru Al Ru Al Ru Al Ru Al Ru Al Ru Al Ru Al Ru Al Ru Al Ru Al Ru Al Ru Al", "substrate_atoms": 66, "positions_from_the_learned_potential_A": [[-10.94, 3.87, 7.33], [-11.85, 2.58, 9.48], [-10.94, 3.87, 11.71], [-11.85, 2.56, 13.94], [-10.94, 3.83, 16.19], [-11.84, 2.45, 18.39], [-11.85, 6.45, 7.33], [-12.77, 5.16, 9.48], [-11.85, 6.45, 11.71], [-12.77, 5.14, 13.95], [-11.86, 6.4, 16.18], [-12.84, 4.99, 18.39], [-8.21, 3.87, 7.33], [-9.12, 2.58, 9.48], [-8.21, 3.87, 11.71], [-9.12, 2.58, 13.95], [-8.21, 3.87, 16.18], [-9.12, 2.56, 18.46], [-9.12, 6.45, 7.33], [-10.03, 5.16, 9.48], [-9.12, 6.45, 11.71], [-10.03, 5.15, 13.95], [-9.12, 6.43, 16.18], [-10.05, 5.08, 18.39], [-5.47, 3.87, 7.33], [-6.38, 2.58, 9.48], [-5.47, 3.87, 11.71], [-6.39, 2.59, 13.94], [-5.46, 3.91, 16.18], [-6.41, 2.67, 18.39], [-7.29, 1.29, 7.33], [-7.29, 5.16, 9.48], [-7.3, 1.29, 11.71], [-7.29, 5.16, 13.95], [-7.3, 1.32, 16.18], [-7.29, 5.19, 18.38], [-2.73, 3.87, 7.33], [-3.65, 2.58, 9.48], [-2.74, 3.87, 11.71], [-3.65, 2.6, 13.95], [-2.74, 3.92, 16.17], [-3.68, 2.7, 18.46], [-4.56, 1.29, 7.33], [-4.56, 5.16, 9.48], [-4.56, 1.29, 11.71], [-4.56, 5.18, 13.95], [-4.56, 1.35, 16.17], [-4.49, 5.31, 18.4], [-13.68, 3.87, 7.33], [-14.59, 2.58, 9.48], [-13.68, 3.87, 11.71], [-13.68, 7.73, 13.95], [-13.68, 3.82, 16.16], [-13.63, 7.65, 18.43], [0.0, 3.87, 7.33], [-0.91, 2.58, 9.48], [0.0, 3.87, 11.71], [-0.91, 2.58, 13.94], [0.0, 3.84, 16.18], [-0.97, 2.54, 18.37], [-1.82, 1.29, 7.33], [-1.82, 5.16, 9.48], [-1.82, 1.29, 11.71], [-1.82, 5.17, 13.94], [-1.82, 1.31, 16.18], [-1.79, 5.25, 18.33], [-3.55, 5.92, 31.07], [-6.13, 5.5, 31.04], [-5.07, 4.42, 28.99], [-5.52, 1.84, 29.03], [-3.55, 5.93, 26.95], [-6.13, 5.5, 26.93], [-5.08, 4.4, 24.86], [-5.53, 1.82, 24.86], [-3.57, 5.85, 22.78], [-6.14, 5.44, 22.78], [-5.18, 4.26, 20.54], [-5.49, 1.71, 20.8], [-6.59, 2.92, 31.07], [-9.17, 2.49, 31.04], [-7.2, 6.57, 28.99], [-7.65, 3.99, 29.03], [-6.59, 2.92, 26.95], [-9.17, 2.49, 26.93], [-7.2, 6.57, 24.86], [-7.65, 3.99, 24.86], [-6.6, 2.87, 22.78], [-9.17, 2.51, 22.78], [-7.18, 6.55, 20.61], [-7.72, 3.94, 20.76], [-10.84, 7.21, 31.07], [-13.43, 6.78, 31.04], [-12.36, 5.71, 28.99], [-12.82, 3.13, 29.03], [-10.84, 7.22, 26.95], [-13.43, 6.79, 26.93], [-12.35, 5.74, 24.86], [-12.81, 3.16, 24.88], [-11.74, 2.13, 22.8], [-13.42, 6.85, 22.79], [-12.24, 5.91, 20.56], [-12.85, 3.29, 20.79], [-8.72, 5.06, 31.07], [-11.3, 4.64, 31.04], [-10.24, 3.56, 28.99], [-9.78, 6.14, 29.03], [-8.71, 5.07, 26.95], [-11.3, 4.64, 26.93], [-10.23, 3.58, 24.86], [-9.77, 6.15, 24.86], [-8.71, 5.08, 22.77], [-11.29, 4.71, 22.78], [-10.25, 3.64, 20.61], [-9.71, 6.27, 20.78], [-13.88, 4.2, 31.07], [-1.88, 1.2, 31.04], [0.1, 5.28, 28.99], [-0.36, 2.7, 29.03], [-13.88, 4.21, 26.95], [-1.88, 1.2, 26.93], [0.11, 5.28, 24.87], [-0.36, 2.71, 24.88], [-13.86, 4.26, 22.8], [-1.87, 1.18, 22.88], [-0.91, 0.21, 20.66], [-0.23, 2.79, 20.86], [-1.42, 3.78, 31.07], [-4.01, 3.35, 31.04], [-2.94, 2.27, 28.99], [-2.49, 4.85, 29.03], [-1.42, 3.78, 26.95], [-4.0, 3.35, 26.93], [-2.96, 2.26, 24.87], [-2.49, 4.84, 24.88], [-1.43, 3.76, 22.8], [-4.02, 3.28, 22.78], [-2.88, 2.08, 20.68], [-2.61, 4.65, 20.77]], "relaxed_positions_A": [[-10.94, 3.87, 7.33], [-11.85, 2.58, 9.48], [-10.94, 3.87, 11.71], [-11.85, 2.56, 13.94], [-10.94, 3.83, 16.19], [-11.84, 2.45, 18.42], [-11.85, 6.45, 7.33], [-12.77, 5.16, 9.48], [-11.85, 6.45, 11.71], [-12.76, 5.14, 13.95], [-11.87, 6.4, 16.19], [-12.84, 4.99, 18.4], [-8.21, 3.87, 7.33], [-9.12, 2.58, 9.48], [-8.21, 3.87, 11.71], [-9.12, 2.57, 13.95], [-8.2, 3.87, 16.17], [-9.12, 2.56, 18.46], [-9.12, 6.45, 7.33], [-10.03, 5.16, 9.48], [-9.12, 6.45, 11.71], [-10.03, 5.15, 13.95], [-9.13, 6.43, 16.18], [-10.04, 5.08, 18.39], [-5.47, 3.87, 7.33], [-6.38, 2.58, 9.48], [-5.47, 3.87, 11.71], [-6.39, 2.59, 13.94], [-5.46, 3.9, 16.19], [-6.41, 2.67, 18.42], [-7.29, 1.29, 7.33], [-7.29, 5.16, 9.48], [-7.3, 1.29, 11.71], [-7.29, 5.16, 13.95], [-7.3, 1.31, 16.19], [-7.29, 5.2, 18.38], [-2.73, 3.87, 7.33], [-3.65, 2.58, 9.48], [-2.74, 3.87, 11.71], [-3.65, 2.58, 13.95], [-2.74, 3.89, 16.17], [-3.69, 2.67, 18.48], [-4.56, 1.29, 7.33], [-4.56, 5.16, 9.48], [-4.56, 1.29, 11.71], [-4.56, 5.17, 13.95], [-4.57, 1.33, 16.16], [-4.5, 5.29, 18.41], [-13.68, 3.87, 7.33], [-14.59, 2.58, 9.48], [-13.68, 3.87, 11.71], [-13.68, 7.73, 13.95], [-13.68, 3.82, 16.16], [-13.63, 7.64, 18.46], [0.0, 3.87, 7.33], [-0.91, 2.58, 9.48], [0.0, 3.87, 11.71], [-0.91, 2.57, 13.94], [0.0, 3.84, 16.17], [-0.97, 2.51, 18.36], [-1.82, 1.29, 7.33], [-1.82, 5.16, 9.48], [-1.82, 1.29, 11.71], [-1.82, 5.16, 13.94], [-1.83, 1.29, 16.19], [-1.79, 5.23, 18.33], [-3.54, 5.95, 31.11], [-6.13, 5.52, 31.08], [-5.06, 4.44, 29.04], [-5.52, 1.86, 29.07], [-3.54, 5.95, 26.99], [-6.13, 5.52, 26.97], [-5.07, 4.41, 24.89], [-5.54, 1.84, 24.89], [-3.56, 5.87, 22.8], [-6.13, 5.46, 22.81], [-5.19, 4.24, 20.54], [-5.48, 1.7, 20.81], [-6.58, 2.94, 31.11], [-9.17, 2.51, 31.08], [-7.19, 6.59, 29.04], [-7.65, 4.01, 29.07], [-6.58, 2.94, 26.99], [-9.17, 2.51, 26.97], [-7.2, 6.59, 24.89], [-7.65, 4.01, 24.89], [-6.6, 2.89, 22.79], [-9.17, 2.53, 22.81], [-7.15, 6.56, 20.61], [-7.73, 3.95, 20.77], [-10.84, 7.24, 31.11], [-13.42, 6.81, 31.08], [-12.36, 5.73, 29.04], [-12.82, 3.15, 29.07], [-10.84, 7.24, 26.99], [-13.42, 6.81, 26.97], [-12.35, 5.76, 24.89], [-12.8, 3.18, 24.91], [-11.74, 2.15, 22.81], [-13.41, 6.88, 22.81], [-12.24, 5.98, 20.55], [-12.86, 3.35, 20.8], [-8.71, 5.09, 31.11], [-11.3, 4.66, 31.08], [-10.23, 3.58, 29.04], [-9.78, 6.16, 29.07], [-8.71, 5.09, 26.99], [-11.29, 4.66, 26.97], [-10.22, 3.6, 24.89], [-9.77, 6.18, 24.89], [-8.71, 5.1, 22.78], [-11.28, 4.73, 22.81], [-10.28, 3.67, 20.61], [-9.7, 6.28, 20.8], [-13.88, 4.23, 31.11], [-1.87, 1.22, 31.08], [0.1, 5.3, 29.04], [-0.35, 2.72, 29.07], [-13.88, 4.23, 26.99], [-1.87, 1.22, 26.97], [0.12, 5.3, 24.92], [-0.36, 2.74, 24.91], [-13.86, 4.3, 22.82], [-1.86, 1.22, 22.94], [-0.91, 0.29, 20.69], [-0.21, 2.87, 20.84], [-1.42, 3.8, 31.11], [-4.0, 3.37, 31.08], [-2.94, 2.29, 29.04], [-2.48, 4.87, 29.07], [-1.42, 3.8, 26.99], [-4.0, 3.37, 26.97], [-2.96, 2.29, 24.91], [-2.48, 4.86, 24.91], [-1.42, 3.79, 22.8], [-4.02, 3.29, 22.8], [-2.86, 2.09, 20.71], [-2.62, 4.66, 20.78]], "largest_force_eV_per_A": 0.032}, "run_times": ["structure search with the learned potential PET-MAD and D3 (138 atoms): 148 s on 16 vCPUs (AMD EPYC).", "r²SCAN+rVV10 relaxation of a slab in our DFT code, 3 runs (66 to 138 atoms): 60 to 345 s each on 16 vCPUs (AMD EPYC, Intel Xeon).", "r²SCAN+rVV10 single point of a slab in our DFT code, 3 runs (66 to 138 atoms): 47 to 280 s each on 16 vCPUs (AMD EPYC)."]}